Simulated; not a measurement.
{"stack_from_the_bottom_up": "Rh(111) | ZrSi2(001)", "subject": "The electrical resistance and the adhesion of a clean, sharp join of two conductors, as at the floor of a via in a chip's wiring.", "series": ["Sharp joins with Rh(111) (what changes is the other conductor, and with it the match of the lattices)", "Sharp joins with ZrSi2(001) (what changes is the other conductor, and with it the match of the lattices)"], "method": {"structure": "Plane-wave PAW r²SCAN in our DFT code, at 0 K, with a smooth cutoff centred on 450 eV and no spin–orbit coupling. The slab has 169 atoms and 108 Å², with vacuum beyond it and a dipole correction. Its crystals share one plane lattice, at which each bulk was relaxed along the normal. Each lead's outer planes keep that bulk's spacing, and the upper ones move as one block. The rest was relaxed with 8 k-points in the plane and 0.2 eV of Gaussian smearing, without spin.", "search": "The learned potentials PET-MAD-XS and PET-MAD proposed forms, in 360 relaxations and short anneals. Those varied each crystal's translation and twin, and the number of each lead's atoms at its face (by whole formula units), which come from or go to its bulk. 2 of 2 independent searches ended within 0.01 J/m² of PET-MAD's lowest. r²SCAN relaxed 6 forms, and the lowest that kept both leads' crystals whole is given, whose start PET-MAD had put 0.02 J/m² over its own. The faces, their terminations and orientation, and the repeat were chosen, and not searched. The interfaces were kept sharp, so mixing and reaction weren't tried.", "resistance": "Landauer transmission at zero bias between two semi-infinite perfect crystals, from plane-wave PAW DFT in our DFT code, in r²SCAN, PBEsol and LAK (the meta-GGA of Lebeda, Aschebrock and Kümmel), all on one structure. The junction's potential comes from a slab of 314 atoms, with about 15 Å or more of each crystal, k-points that span 38 Å or more, a Gaussian smearing of 0.1 eV and no search for lower electronic states. Each crystal's potential comes from a bulk run of its own. The plane waves fade out smoothly around 450 eV in r²SCAN, 360 eV in PBEsol and 570 eV in LAK. The conductance per area, G, is averaged over the electrons' energies at 300 K, with the atoms at rest, and is summed over 58 inequivalent k-points in r²SCAN, on a fixed mesh of 14×8. With G₁ and G₂ the perfect crystals' ballistic conductances, the specific resistance is 1/G − (1/G₁ + 1/G₂)/2, a formula that takes the arriving electrons' directions to be randomised. 1 fΩ m² is 10⁻¹⁵ Ω m².", "adhesion": "The work of adhesion parts two materials. A bare lead is left with a perfect, pure face, for which any atoms come from or go to its bulk. Each half keeps the stack's plane lattice, and was shaken and relaxed by r²SCAN, with no search for reconstructions. The energies are single points with 18 k-points and 0.15 eV of smearing, extrapolated to none, each with a search for lower electronic states, which tries other magnetic orders in r²SCAN only. PBEsol and RPBE use r²SCAN's structures, scaled evenly to their own mean volume of the two leads."}, "checks_and_errors": {"resistance": "This method missed its lab check. On sharp joins of 27 pairs of elemental metals, the main method differed from the resistances measured in cold, mostly sputtered multilayers by a factor of 1.8 on average, with 16 too high, and several off by over threefold. A magnet counted by a quarter of the sum of its two spins' resistances. Without the 4 pairs that mix most in those samples the mean factor was 1.6. Where two pairs' measurements differ by over 75%, it ordered them rightly 83% of the time. Through a layer of h-BN it was many orders of magnitude under the one measurement, whose transferred sheet may not have been in clean contact. We found no usable measurement for a conducting liner, a residue or a compound's join. As a second code, SIESTA with TBtrans repeated 88 of our smaller junctions in PBEsol, on the same structures and by the same formula. Of those, 53 had a liner or residue, and 81 were drawn at random. It gave no result on 2 more. It hadn't finished 2 more. Our DFT code's whole resistance differed from SIESTA's by a median 1.9%, and by at most 17%.", "adhesion": "Works of adhesion missed our lab check, on 12 similar pairs, nearly all with Cu. Clean cells at 0 K differed from the measurements, most of which were made hot, by 99% of their size on average (10 too high).", "our_tests_of_these_stacks": "In 12 stacks, longer leads with refined k-points moved the resistance by under 4%, but by 9% through graphene. In eight, denser k-points moved the work by under 1%. Relaxing 4 Å more of each lead moved the work by up to 3%, and the resistance by up to 4% in six joins and by 5, 9 and 21% through three crystalline films. In 12 joins drawn at random, a search of twice the effort from another seed found a form over 0.01 J/m² lower once, by 0.02 J/m². Another orientation can change both values far more. ", "limits": "A real join is often rough, mixed or contaminated. A small repeat has no widely spaced misfit dislocations, and fixes the crystals' orientation and strain."}, "layers_in_r²SCAN": {"lower Rh": {"crystal": "fcc", "surface_cells": 17, "principal_strains_in_the_plane_percent": [2.2, -0.6], "strain_along_the_normal_percent": -0.4}, "upper ZrSi2": {"crystal": "C49", "surface_cells": 4, "principal_strains_in_the_plane_percent": [0.6, -2.1], "strain_along_the_normal_percent": 0.5, "least_angle_between_its_closest_rows_and_those_of_the_crystal_below_deg": 11}, "atoms_added_to_the_lower_and_the_upper_lead's_perfect_face": [0, 0]}, "resistance": {"by_method": {"r²SCAN": {"specific_resistance_fOhm_m2": 3.46, "conductance_per_fOhm_m2": 0.198, "perfect_crystal's_ballistic_conductance_per_fOhm_m2": {"lower Rh": 2.19, "upper ZrSi2": 0.366}, "percent_of_channels_reflected": {"lower Rh": 91.0, "upper ZrSi2": 46.0}, "percent_that_must_reflect_for_want_of_a_channel_at_the_same_wavevector_of_this_cell": {"lower Rh": 83.0, "upper ZrSi2": 0.0}, "change_in_the_resistance_on_every_other_k_point_percent": -0.5}, "PBEsol": {"specific_resistance_fOhm_m2": 3.39, "conductance_per_fOhm_m2": 0.202, "perfect_crystal's_ballistic_conductance_per_fOhm_m2": {"lower Rh": 2.18, "upper ZrSi2": 0.374}, "percent_of_channels_reflected": {"lower Rh": 90.7, "upper ZrSi2": 46.1}, "percent_that_must_reflect_for_want_of_a_channel_at_the_same_wavevector_of_this_cell": {"lower Rh": 83.0, "upper ZrSi2": 0.0}, "change_in_the_resistance_on_every_other_k_point_percent": -1.6}, "LAK": {"specific_resistance_fOhm_m2": 3.49, "conductance_per_fOhm_m2": 0.1966, "perfect_crystal's_ballistic_conductance_per_fOhm_m2": {"lower Rh": 2.22, "upper ZrSi2": 0.365}, "percent_of_channels_reflected": {"lower Rh": 91.1, "upper ZrSi2": 46.1}, "percent_that_must_reflect_for_want_of_a_channel_at_the_same_wavevector_of_this_cell": {"lower Rh": 83.0, "upper ZrSi2": 0.0}, "change_in_the_resistance_on_every_other_k_point_percent": -0.3}}, "range_across_methods_as_percent_of_their_mean": 3.0, "what_it_adds_to_a_via_of_10_by_10_nm_in_r²SCAN_ohm": 34.6, "specific_resistance_if_the_join_scattered_every_electron_at_random_from_r²SCAN's_leads_fOhm_m2": 1.59}, "adhesion": {"lower Rh | upper ZrSi2": {"work_of_adhesion_J_m2": {"r²SCAN": 3.82, "PBEsol": 4.08, "RPBE": 3.19}, "work_functions_of_the_parted_faces_in_r²SCAN_eV": {"lower half": 5.11, "upper half": 4.36}}}, "with_copper_for_comparison": {"Cu(111) | Rh(111)": {"specific_resistance_fOhm_m2": {"r²SCAN": 0.422, "PBEsol": 0.427, "LAK": 0.418}, "work_of_adhesion_J_m2": {"r²SCAN": 3.27, "PBEsol": 3.48, "RPBE": 2.46}}, "Cu(111) | ZrSi2(001)": {"specific_resistance_fOhm_m2": {"r²SCAN": 5.24, "PBEsol": 5.07, "LAK": 5.29}, "work_of_adhesion_J_m2": {"r²SCAN": 2.31, "PBEsol": 2.55, "RPBE": 1.75}}}, "bonds_and_charges_in_r²SCAN": {"lower Rh | upper ZrSi2": {"spacing_of_the_two_first_layers_A": 1.98, "their_ranges_of_heights_A": [1.04, 0.33], "pairs_of_the_two_materials": {"Rh-Si": {"shortest_A": 2.25, "within_3.04_A": {"per_nm2": 22.2, "mean_A": 2.44}}, "Rh-Zr": {"shortest_A": 2.45, "within_3.44_A": {"per_nm2": 16.7, "mean_A": 2.99}}}, "atoms_at_the_interface": {"lower Rh": {"Rh": {"atoms": 17, "mean_bader_charge_e": -0.39, "mean_hirshfeld_moment_muB": -0.02}}, "upper ZrSi2": {"Zr": {"atoms": 4, "mean_bader_charge_e": 1.57, "mean_hirshfeld_moment_muB": 0.0}, "Si": {"atoms": 8, "mean_bader_charge_e": 0.18, "mean_hirshfeld_moment_muB": 0.0}}}}, "the leads' deeper relaxed planes": {"lower Rh": {"Rh": {"atoms": 34, "mean_bader_charge_e": 0.0, "mean_hirshfeld_moment_muB": -0.09}}, "upper ZrSi2": {"Zr": {"atoms": 12, "mean_bader_charge_e": 1.43, "mean_hirshfeld_moment_muB": 0.0}, "Si": {"atoms": 24, "mean_bader_charge_e": -0.76, "mean_hirshfeld_moment_muB": 0.0}}}, "net_bader_charge_e_per_nm2": {"lower Rh": -6.3, "upper ZrSi2": 6.3}}, "notes": ["In r²SCAN, PBEsol and LAK: a crystal's potential in the slab strays from its bulk's by over 0.15 eV somewhere, so the slab may be too short.", "r²SCAN found moments of up to 0.5 μB in the stack and 0.5 μB in the lower half, counting the slab's far faces. The other methods' single points lost them, so those moments may be an artefact of r²SCAN."], "structure": {"about": "The relaxed slab. Its first 34 atoms and its next 36 are perfect crystal, which the lower and the upper lead continue.", "cell_A": [[7.2429, 0.0, 0.0], [-0.2539, 14.9101, 0.0], [0.0, 0.0, 36.0]], "atoms_A": [["Rh", 3.13, 4.685, 8.685], ["Rh", 2.659, 7.316, 8.685], ["Rh", 2.188, 9.947, 8.685], ["Rh", 1.717, 12.579, 8.685], ["Rh", 1.5, 0.3, 8.685], ["Rh", 1.03, 2.931, 8.685], ["Rh", 0.559, 5.562, 8.685], ["Rh", 0.088, 8.193, 8.685], ["Rh", 6.86, 10.825, 8.685], ["Rh", 6.389, 13.456, 8.685], ["Rh", 6.172, 1.177, 8.685], ["Rh", 5.701, 3.808, 8.685], ["Rh", 5.23, 6.439, 8.685], ["Rh", 4.76, 9.07, 8.685], ["Rh", 4.289, 11.702, 8.685], ["Rh", 3.818, 14.333, 8.685], ["Rh", 3.601, 2.054, 8.685], ["Rh", 2.102, 5.856, 6.5], ["Rh", 1.631, 8.488, 6.5], ["Rh", 1.16, 11.119, 6.5], ["Rh", 0.689, 13.75, 6.5], ["Rh", 0.472, 1.471, 6.5], ["Rh", 0.001, 4.102, 6.5], ["Rh", 6.773, 6.733, 6.5], ["Rh", 6.303, 9.365, 6.5], ["Rh", 5.832, 11.996, 6.5], ["Rh", 5.361, 14.627, 6.5], ["Rh", 5.144, 2.348, 6.5], ["Rh", 4.673, 4.979, 6.5], ["Rh", 4.202, 7.61, 6.5], ["Rh", 3.731, 10.242, 6.5], ["Rh", 3.26, 12.873, 6.5], ["Rh", 3.044, 0.594, 6.5], ["Rh", 2.573, 3.225, 6.5], ["Zr", 6.012, 13.378, 24.764], ["Zr", 0.707, 5.923, 24.764], ["Zr", 2.391, 13.378, 24.764], ["Zr", 4.328, 5.923, 24.764], ["Si", 6.185, 3.58, 24.764], ["Si", 0.626, 11.035, 24.764], ["Si", 2.563, 3.58, 24.764], ["Si", 4.247, 11.035, 24.764], ["Si", 0.803, 0.617, 24.764], ["Si", 2.486, 8.072, 24.764], ["Si", 4.424, 0.617, 24.764], ["Si", 6.108, 8.072, 24.764], ["Zr", 0.763, 2.758, 26.605], ["Zr", 2.446, 10.213, 26.605], ["Zr", 4.384, 2.758, 26.605], ["Zr", 6.068, 10.213, 26.605], ["Si", 0.59, 12.556, 26.605], ["Si", 2.528, 5.101, 26.605], ["Si", 4.212, 12.556, 26.605], ["Si", 6.149, 5.101, 26.605], ["Si", 6.226, 0.609, 26.605], ["Si", 0.667, 8.064, 26.605], ["Si", 2.605, 0.609, 26.605], ["Si", 4.289, 8.064, 26.605], ["Zr", 6.012, 13.378, 28.447], ["Zr", 0.707, 5.923, 28.447], ["Zr", 2.391, 13.378, 28.447], ["Zr", 4.328, 5.923, 28.447], ["Si", 6.185, 3.58, 28.447], ["Si", 0.626, 11.035, 28.447], ["Si", 2.563, 3.58, 28.447], ["Si", 4.247, 11.035, 28.447], ["Si", 0.803, 0.617, 28.447], ["Si", 2.486, 8.072, 28.447], ["Si", 4.424, 0.617, 28.447], ["Si", 6.108, 8.072, 28.447], ["Rh", 6.175, 1.128, 15.521], ["Rh", 5.712, 3.859, 15.183], ["Rh", 5.346, 6.475, 15.199], ["Rh", 4.878, 9.058, 15.336], ["Rh", 4.366, 11.8, 15.225], ["Rh", 3.832, 14.352, 15.294], ["Rh", 3.615, 2.054, 15.281], ["Rh", 3.144, 4.687, 15.235], ["Rh", 2.719, 7.245, 15.281], ["Rh", 2.33, 9.925, 15.833], ["Rh", 1.708, 12.539, 15.175], ["Rh", 1.549, 0.23, 15.242], ["Rh", 0.963, 2.912, 16.02], ["Rh", 0.598, 5.495, 14.981], ["Rh", 0.196, 8.126, 15.35], ["Rh", 6.841, 10.813, 15.289], ["Rh", 6.471, 13.449, 15.005], ["Rh", 5.179, 2.336, 13.056], ["Rh", 4.7, 4.99, 13.012], ["Rh", 4.243, 7.616, 13.045], ["Rh", 3.762, 10.237, 13.088], ["Rh", 3.286, 12.873, 13.021], ["Rh", 3.08, 0.602, 13.041], ["Rh", 2.596, 3.209, 13.041], ["Rh", 2.171, 5.858, 12.976], ["Rh", 1.704, 8.506, 13.104], ["Rh", 1.192, 11.068, 13.04], ["Rh", 0.78, 13.756, 12.954], ["Rh", 0.501, 1.479, 13.091], ["Rh", 0.023, 4.041, 12.98], ["Rh", 6.848, 6.746, 12.957], ["Rh", 6.35, 9.349, 13.059], ["Rh", 5.862, 11.975, 12.985], ["Rh", 5.401, 14.639, 12.997], ["Rh", 4.154, 3.51, 10.851], ["Rh", 3.694, 6.157, 10.829], ["Rh", 3.221, 8.783, 10.861], ["Rh", 2.736, 11.398, 10.859], ["Rh", 2.286, 14.045, 10.829], ["Rh", 2.054, 1.761, 10.85], ["Rh", 1.584, 4.383, 10.832], ["Rh", 1.125, 7.031, 10.825], ["Rh", 0.649, 9.642, 10.86], ["Rh", 0.174, 12.273, 10.831], ["Rh", 7.2, 0.01, 10.834], ["Rh", 6.724, 2.62, 10.845], ["Rh", 6.261, 5.265, 10.831], ["Rh", 5.786, 7.901, 10.836], ["Rh", 5.315, 10.518, 10.852], ["Rh", 4.843, 13.159, 10.832], ["Rh", 4.628, 0.886, 10.841], ["Zr", 5.908, 13.395, 17.41], ["Zr", 0.728, 5.862, 17.4], ["Zr", 2.462, 13.489, 17.45], ["Zr", 4.324, 5.792, 17.439], ["Si", 6.119, 3.05, 17.248], ["Si", 0.823, 11.224, 17.147], ["Si", 2.903, 3.366, 17.179], ["Si", 4.327, 10.575, 17.117], ["Si", 0.677, 0.79, 17.314], ["Si", 2.388, 8.104, 17.396], ["Si", 4.461, 0.886, 17.246], ["Si", 6.011, 8.05, 17.233], ["Zr", 0.786, 2.773, 19.277], ["Zr", 2.427, 10.218, 19.206], ["Zr", 4.407, 2.762, 19.357], ["Zr", 6.084, 10.207, 19.193], ["Si", 0.589, 12.527, 19.145], ["Si", 2.537, 4.965, 19.196], ["Si", 4.206, 12.381, 19.148], ["Si", 6.175, 4.956, 19.167], ["Si", 6.23, 0.596, 19.245], ["Si", 0.634, 8.049, 19.159], ["Si", 2.606, 0.657, 19.229], ["Si", 4.269, 8.027, 19.155], ["Zr", 6.008, 13.33, 21.062], ["Zr", 0.706, 5.9, 21.067], ["Zr", 2.395, 13.343, 21.055], ["Zr", 4.332, 5.891, 21.056], ["Si", 6.209, 3.594, 21.103], ["Si", 0.623, 11.046, 21.042], ["Si", 2.555, 3.596, 21.111], ["Si", 4.248, 10.998, 21.045], ["Si", 0.8, 0.612, 21.06], ["Si", 2.473, 8.07, 21.037], ["Si", 4.42, 0.595, 21.071], ["Si", 6.092, 8.075, 21.032], ["Zr", 0.767, 2.76, 22.927], ["Zr", 2.441, 10.218, 22.897], ["Zr", 4.386, 2.761, 22.918], ["Zr", 6.068, 10.221, 22.892], ["Si", 0.591, 12.549, 22.909], ["Si", 2.526, 5.118, 22.927], ["Si", 4.211, 12.533, 22.907], ["Si", 6.153, 5.115, 22.927], ["Si", 6.228, 0.59, 22.917], ["Si", 0.661, 8.057, 22.9], ["Si", 2.604, 0.592, 22.92], ["Si", 4.284, 8.052, 22.898]]}, "run_times": ["r²SCAN relaxation of a bulk crystal, in our DFT code (1 atoms): 4 s on 8 vCPUs (AMD EPYC).", "r²SCAN relaxation of a bulk crystal, in our DFT code (6 atoms): 22 s on 16 vCPUs (AMD EPYC).", "r²SCAN relaxation of the bulk crystals on their common plane lattice, in our DFT code (1 atoms): 53 s on 16 vCPUs (AMD EPYC).", "search for the stack's forms with the learned potentials PET-MAD-XS and PET-MAD, 2 runs (168 atoms): 828 to 844 s each on 16 vCPUs (Intel Xeon).", "r²SCAN relaxation of the stack, in our DFT code, 6 runs (167 to 172 atoms): 498 to 1,655 s each on 32 vCPUs (AMD EPYC, Intel Xeon).", "r²SCAN single point of a strained bulk crystal, in our DFT code, 2 runs (1 to 6 atoms): 50 to 66 s each on 16 vCPUs (AMD EPYC, Intel Xeon).", "r²SCAN single point, in our DFT code (169 atoms): 2,335 s on 32 vCPUs (AMD EPYC).", "r²SCAN relaxation of one of the parted halves, in our DFT code, 2 runs (84 to 85 atoms): 140 to 158 s each on 16 vCPUs (Intel Xeon).", "r²SCAN single point, in our DFT code, 2 runs (84 to 85 atoms): 1,304 to 6,390 s each on 16 vCPUs (Intel Xeon).", "r²SCAN relaxation of one of the parted halves, in our DFT code (85 atoms): 19 s on one H100.", "r²SCAN single point, in our DFT code (85 atoms): 79 s on one H100.", "PBEsol relaxation of a bulk crystal, in our DFT code (1 atoms): 9 s on 8 vCPUs (AMD EPYC).", "PBEsol relaxation of a bulk crystal, in our DFT code (6 atoms): 83 s on 16 vCPUs (Intel Xeon).", "PBEsol single point, in our DFT code (85 atoms): 21 s on one H100.", "RPBE relaxation of a bulk crystal, in our DFT code (1 atoms): 6 s on 8 vCPUs (AMD EPYC).", "RPBE relaxation of a bulk crystal, in our DFT code (6 atoms): 79 s on 16 vCPUs (Intel Xeon).", "RPBE single point, in our DFT code (85 atoms): 24 s on one H100.", "PBEsol single point, in our DFT code (84 atoms): 293 s on 16 vCPUs (Intel Xeon).", "RPBE single point, in our DFT code (84 atoms): 325 s on 16 vCPUs (Intel Xeon).", "PBEsol single point, in our DFT code (169 atoms): 572 s on 60 vCPUs (AMD EPYC).", "RPBE single point, in our DFT code (169 atoms): 664 s on 60 vCPUs (AMD EPYC).", "r²SCAN transmission in our DFT code (314 atoms): 266 s on one H100.", "PBEsol transmission in our DFT code (314 atoms): 218 s on one H100.", "LAK transmission in our DFT code (314 atoms): 364 s on one H100."]}